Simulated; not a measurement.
{"formula": "Ca2Ni3RhSb4", "space_group": "P-4m2", "property": "plasma frequency and Fermi velocity", "method": {"name": "r²SCAN", "program": "The DFT code and BoltzTraP2 26.3.1", "known_error": "In our tests on 28 metals, its plasma frequencies missed the measured ones by 13% in the median and were mostly too high, most of all in the magnets Fe and FeSn, at 1.7 and 2.6 times the measured."}, "notes": ["BoltzTraP2 interpolated the bands from 1672 irreducible k-points. The sums over the Fermi surface are at 300 K, without spin–orbit coupling. The plasma frequency is Drude's, unscreened. All electrons are taken to have one mean free path λ, which isn't calculated. Correlations that make electrons heavier are left out."], "values": {"plasma_frequency_eV": 3.91, "rms_fermi_velocity_1e5_m_per_s": 4.32, "resistivity_times_mean_free_path_1e-16_ohm_m2": 15.1, "lowest_plasma_frequency_eV": 2.75, "highest_plasma_frequency_eV": 4.37, "resistivity_times_mean_free_path_along_best_axis_1e-16_ohm_m2": 12.0, "resistivity_times_mean_free_path_along_worst_axis_1e-16_ohm_m2": 30.6}, "structure": {"cell": {"a": 4.442, "c": 10.182}, "sites": [["Ca", "2g", 0, 0.5, 0.2422], ["Ni", "1a", 0, 0, 0], ["Ni", "2g", 0, 0.5, 0.6233], ["Rh", "1b", 0.5, 0.5, 0], ["Sb", "1c", 0.5, 0.5, 0.5], ["Sb", "1d", 0, 0, 0.5], ["Sb", "2g", 0, 0.5, 0.8676]], "relaxed_in": "r²SCAN", "starting_structure": "a calculated one from the Alexandria database"}, "ground_state": {"method": "r²SCAN", "program": "dft", "energy_above_hull_meV_per_atom": 30, "magnetic_order": "none"}, "notes_on_the_results": {"notes": ["The plasma frequency is 4.37 eV in the ab plane and 2.75 along c, with a root mean square of 3.91. On their own k-mesh, these sums have 0.63 states per eV and atom at the Fermi level.", "The resistivity times λ is 12.0 × 10⁻¹⁶ Ω m² in the ab plane and 30.6 along c, with a harmonic mean of 15.1."]}, "run_times": {"this_property": ["r²SCAN single point with band energies (10 atoms, 256 k-points, bands at 50 k-points): 59 s on 4 vCPUs (Intel Xeon).", "r²SCAN single point with band energies, 9 runs (10 atoms, 256 k-points): from 18 s (bands at 660 k-points) to 73 s (bands at 836 k-points) on 16 vCPUs, summing to 6.4 min.", "BoltzTraP2, band interpolation and Boltzmann transport, 5 runs (10 atoms, 7 bands): from 4 s (50 irreducible k-points) to 19 s (1,672 irreducible k-points) on 4 vCPUs (Intel Xeon), summing to 40 s.", "Together these used 1.8 vCPU-hours."]}}